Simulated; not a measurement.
{"title": "Oxidant's insertion, on α-cristobalite SiO₂(101) with 4.9 single silanols per nm²: first SiH₂(NEt₂)₂ binds at O–H and loses NEt₂ as HNEt₂; and in this step H₂O₂ puts one oxygen into the grafted atom's bond to H", "sort": "oxidant's insertion", "process": "Steps of this sort occur in a co-reactant's half-cycle of atomic layer deposition. These molecules and this surface are one of many combinations that were calculated for comparison, and need not be a working process.", "equation": "O–SiH₂(NEt₂)* + H₂O₂ → O–SiH(NEt₂)(OH)* + H₂O", "notation": "A star marks what is bound to the surface. The atoms before a grafted atom count the surface's hydrogens that its ligands have taken, and it may be bonded to more. NEt₂ is diethylamido.", "surface": "α-cristobalite SiO₂(101) with 4.9 single silanols per nm², carrying the product of O–H* + SiH₂(NEt₂)₂ → O–SiH₂(NEt₂)* + HNEt₂. Its Si atom is bonded to one O of the face's own", "molecules": ["SiH₂(NEt₂)₂, bis(diethylamino)silane (BDEAS)", "H₂O₂, hydrogen peroxide"], "series": [{"series": "on α-cristobalite SiO₂(101) with 4.9 single silanols per nm²: first SiH₂(NEt₂)₂ binds at O–H and loses NEt₂ as HNEt₂; and in this step a molecule puts one oxygen into the grafted atom's bond to H", "what_changes": "the molecule", "here": "H₂O₂"}], "method": {"slab": "The slab was cut from the bulk crystal, with two sheets of tetrahedra. Its lowest layers are held at the bulk's places, and their cut bonds are capped with H. Its top was annealed with the learned potential PET-MAD-S 1.6, and r²SCAN+rVV10 then chose among several forms. The cell has r²SCAN+rVV10's own lattice constants. For this record DFT relaxed all but the 40 held atoms of the slab's 129 (Si₃₃C₄H₂₇NO₆₄), in a periodic cell of 12.86 by 12.86 Å at 99° (1.63 nm²) that is 27.5 Å high. Any DFT that went into making the slab beforehand, as for its lattice constants, was done in our DFT code, another plane-wave PAW code.", "dft": "Plane-wave PAW DFT in VASP 6.6.1, with a cutoff of 500 eV, the Γ point alone, Gaussian smearing of 0.01 eV and a dipole correction. Each gas is one molecule in a box, at the same cutoff. The PAW datasets are VASP's C_GW_new, H_GW, N_GW_new, O_GW_new and Si, whose projectors are applied in real space on slabs. Structures were converged on r²SCAN+rVV10's own forces, to 0.03 eV/Å unless a doubt says otherwise, by our optimiser, in which a learned potential only chooses the next point. Each energy is then a single point from a fresh start, with its total moment held at a whole number. Where a closed shell on a slab had orbitals that polarise easily, or a narrow gap, a start with opposed moments was tried too, and a triplet if that won, if the gap was narrow or, in r²SCAN+rVV10, if one atom had filled and empty levels close together. A molecule with a small gap was tried at other total moments. Other methods began from r²SCAN+rVV10's moments, and on a slab kept an open shell's total. The lowest state is given, and that search can miss a lower one. The values in HSE06-D3(BJ), rev-vdW-DF2 and RPBE are such single points on r²SCAN+rVV10's structures, and not those methods' own minima or saddles. RPBE has no dispersion term, so can put a state that dispersion binds, as it does a large adsorbed molecule, far too high. Short launches in RPBE start each run, seed its spins, and print the charges of r²SCAN+rVV10's orbitals, which they then hold still. Their energies and forces, of which VASP can warn, aren't used.", "search": "Paths were searched with the potential PET-MAD (PET-MAD-S 1.6, learned from r²SCAN without spin), with D3(BJ) added. From 2 choices of reacting atoms it relaxed 339 poses with the bonds half made, tried to climb from 52 of them to saddles, and drove the bonds from 20 other starts, and found 18 paths, repeats included. A second learned potential made 184 further searches for saddles and relaxed 200 poses of the adsorbed gas. 8 of the lowest paths were then tried in DFT. The record gives one that runs downhill from the gas if there is one, and otherwise the lowest, preferring those without side reactions. Each saddle has a negative curvature in DFT, and was followed down on both sides. A lower path, or another reaction altogether, may exist. Any barrier between the gas and the path's start wasn't searched for in DFT.", "clusters": "A value “on a cluster” is the slab's in HSE06-D3(BJ), plus the named method's less HSE06-D3(BJ)'s on H7NO3Si, which is cut from each structure around the reacting atoms, with H on its 3 cut bonds. A gas is its own cluster. Those runs are PySCF's, all-electron and scalar-relativistic (X2C), with density fitting and no counterpoise correction. The functionals are in x2c-TZVPPall with added diffuse functions, and the VV10 and rVV10 terms are evaluated on densities that were converged without them. CCSD(T) is on restricted Hartree–Fock orbitals in x2c-TZVPPall, with a frozen core, and without the empty natural orbitals that MP2 and HSE06 hardly fill. MP2 adds those orbitals and the step to x2c-QZVPPall with diffuse functions, without extrapolating. Whatever the cluster leaves out, such as most of a molecule's binding by dispersion, stays the hybrid's. As a test of the cut, the change from r²SCAN+rVV10 to HSE06-D3(BJ) in the reaction energy differs by 0.03 eV between cluster and slab, or 1% of that value. In six other cases, ωB97M-V's values on a cluster lay a mean 0.07 eV (6%) from its values on the whole slab in our DFT code, mostly binding more, and 0.19 eV (25%) for one adsorption.", "zero_point_terms": "They are harmonic, from the vibrations of 9 atoms at and around the reacting bonds, with all the others held. Each is for r²SCAN+rVV10's own states, and needn't suit a method whose value is between others. DFT's are from central differences of 0.03 Å, which soften the turning of an X–H, so that a free H₂'s or HF's reads up to about 200i cm⁻¹. "}, "known_errors": ["This sort of step hasn't been checked against measurements. Where 17 of our saddles' energies from the gas were set against experiments, mostly for small molecules on silicon and metals, r²SCAN+rVV10 was off by 0.38 eV on average (70% of their mean size), and too low in 16. On the same structures the error was 0.30 eV (55%) in rev-vdW-DF2, 0.28 eV (51%) in RPBE. These checks, and any counts of repeated searches, are from calculations in our DFT code, another code. On our DFT code's structures for 81 cases, VASP's barriers and energies differed from that code's by a mean 0.016 eV in r²SCAN+rVV10 (1.4% of their mean size), by 0.009 eV or less in HSE06-D3(BJ) and RPBE (under 1%), and by 0.031 eV in rev-vdW-DF2 (3%). In the 38 quickest of 64 cases that were repeated whole, r²SCAN+rVV10's values differed by a median 0.013 eV (1%). But three of those searches ended with another path or site, and had values up to fourfold, or 1.5 eV, apart.", "In 97 random steps of this kind, searched with one potential, a second search with twice the tries found a path more than 0.1 eV lower, or one with no barrier, in 16, where barriers averaged 0.9 eV. Three slower ones hadn't ended, and neither search can find a mechanism that wasn't among its routes.", "In our DFT code, a finer k-mesh moved barriers and reaction energies by under 0.01 eV on average (under 1%), and by 0.17 eV at most.", "Energies are electronic ones, extrapolated to no smearing, with no zero-point, thermal or entropy terms and no spin–orbit coupling. They hold for this slab and coverage, and the slab's size wasn't varied for this case."], "doubts": ["Some of these results are doubtful; see the notes after them."], "reacting_bonds": {"site_and_mechanism": "with the oxygen entering the bond", "bonds_to_form": ["Si112–O130", "H113–O130", "H132–O131"], "bonds_to_break": ["Si112–H113", "O130–O131", "O130–H132"]}, "outcome": "One saddle was found on the path.", "values": [{"quantity": "barrier", "definition": "The energy of the saddle less that of the adsorbed complex. The path itself starts 0.23 eV above the latter, and no barrier between those two was calculated.", "eV": {"r²SCAN+rVV10": 1.05, "CCSD(T) on a cluster": null, "HSE06-D3(BJ)": 1.53, "rev-vdW-DF2": 0.89, "RPBE": 1.0, "ωB97M-V on a cluster": null}, "agreement": "The slab's 3 methods with dispersion span 0.64 eV, or 61% of r²SCAN+rVV10's value.", "zero_point_term_to_add_eV": {"r²SCAN+rVV10": -0.08}}, {"quantity": "saddle's energy from the gas", "definition": "The energy of the saddle less that of the reactants apart. It's negative where the saddle lies below the gas's level.", "eV": {"r²SCAN+rVV10": 0.27, "CCSD(T) on a cluster": null, "HSE06-D3(BJ)": 0.8, "rev-vdW-DF2": 0.19, "RPBE": 0.76, "ωB97M-V on a cluster": null}, "agreement": "The slab's 3 methods with dispersion agree on the sign, and span 0.61 eV, or 226% of r²SCAN+rVV10's value. RPBE, without dispersion, has the same sign as r²SCAN+rVV10.", "zero_point_term_to_add_eV": {"r²SCAN+rVV10": 0.0}}, {"quantity": "reverse barrier", "definition": "The energy of the saddle less that of the path's end.", "eV": {"r²SCAN+rVV10": 5.59, "CCSD(T) on a cluster": null, "HSE06-D3(BJ)": 6.09, "rev-vdW-DF2": 5.17, "RPBE": 5.25, "ωB97M-V on a cluster": null}, "agreement": "The slab's 3 methods with dispersion span 0.92 eV, or 16% of r²SCAN+rVV10's value.", "zero_point_term_to_add_eV": {"r²SCAN+rVV10": -0.15}}, {"quantity": "adsorption energy", "definition": "The energy of the adsorbed complex less that of the reactants apart. It's negative where the gas binds, before it reacts. Only places near the reacting sites were searched.", "eV": {"r²SCAN+rVV10": -0.78, "CCSD(T) on a cluster": -0.72, "HSE06-D3(BJ)": -0.73, "rev-vdW-DF2": -0.7, "RPBE": -0.24, "ωB97M-V on a cluster": -0.72}, "agreement": "The slab's 3 methods with dispersion agree on the sign, and span 0.08 eV, or 10% of r²SCAN+rVV10's value. RPBE, without dispersion, has the same sign as r²SCAN+rVV10.", "zero_point_term_to_add_eV": {"r²SCAN+rVV10": 0.08}}, {"quantity": "reaction energy", "definition": "The energy of the products apart less that of the reactants apart. It's negative where the step releases energy. The surface after was relaxed from this path's end, and may not be in its lowest form.", "eV": {"r²SCAN+rVV10": -4.7, "CCSD(T) on a cluster": -4.82, "HSE06-D3(BJ)": -4.7, "rev-vdW-DF2": -4.4, "RPBE": -4.23, "ωB97M-V on a cluster": -4.77}, "agreement": "The slab's 3 methods with dispersion agree on the sign, and span 0.30 eV, or 6% of r²SCAN+rVV10's value. RPBE, without dispersion, has the same sign as r²SCAN+rVV10.", "zero_point_term_to_add_eV": {"r²SCAN+rVV10": 0.04}}, {"quantity": "reaction energy to the lowest product found", "definition": "The same equation's energy, to the lowest product of a separate search over sites and conformers, which a learned potential proposed and DFT relaxed. No path to that product was calculated. This case's series take this value. Its route or site, before it relaxed: with the oxygen entering the bond. In it Si112 is bonded to H113, O105, O130 and N117; H114 is bonded to O130; O130 is bonded to H114 and Si112.", "eV": {"r²SCAN+rVV10": -4.97, "HSE06-D3(BJ)": -4.93, "rev-vdW-DF2": -4.63, "RPBE": -4.41}, "agreement": "The slab's 3 methods with dispersion agree on the sign, and span 0.34 eV, or 7% of r²SCAN+rVV10's value. RPBE, without dispersion, has the same sign as r²SCAN+rVV10."}, {"quantity": "reaction energy before anything leaves", "definition": "The energy of the path's end less that of the reactants apart.", "eV": {"r²SCAN+rVV10": -5.32, "CCSD(T) on a cluster": -5.39, "HSE06-D3(BJ)": -5.29, "rev-vdW-DF2": -4.97, "RPBE": -4.49, "ωB97M-V on a cluster": -5.36}, "agreement": "The slab's 3 methods with dispersion agree on the sign, and span 0.35 eV, or 7% of r²SCAN+rVV10's value. RPBE, without dispersion, has the same sign as r²SCAN+rVV10.", "zero_point_term_to_add_eV": {"r²SCAN+rVV10": 0.15}}, {"quantity": "desorption energy of what leaves", "definition": "The energy of the products apart less that of the path's end. It includes the surface's relaxation afterwards, and no barrier to it was searched for.", "eV": {"r²SCAN+rVV10": 0.62, "CCSD(T) on a cluster": 0.57, "HSE06-D3(BJ)": 0.59, "rev-vdW-DF2": 0.57, "RPBE": 0.26, "ωB97M-V on a cluster": 0.58}, "agreement": "The slab's 3 methods with dispersion agree on the sign, and span 0.05 eV, or 8% of r²SCAN+rVV10's value. RPBE, without dispersion, has the same sign as r²SCAN+rVV10.", "zero_point_term_to_add_eV": {"r²SCAN+rVV10": -0.11}}], "rate_constants": {"about": "log₁₀ of rates in s⁻¹ over one saddle at one site, by harmonic transition-state theory. Each takes its method's energies, and r²SCAN+rVV10's quantum vibrations of the atoms that the zero-point terms cover, with those under 50 cm⁻¹ raised to that. The spread is that of the methods with dispersion. It isn't the whole error, since tunnelling, other paths, anharmonic motion and the other atoms' entropy are left out. None is given where a barrier is too low for the theory, or from a molecule that the method binds by under 3kT. They haven't been checked against measurements, and aren't rates of growth or etching.", "tables": [{"of": "From the gas over the saddle. It's for a free site and an ideal gas at 1 Torr, and holds while adsorbed molecules mostly desorb again. None is given where they would mostly fill the site.", "rates": [{"celsius": 100, "log10_per_second": {"r²SCAN+rVV10": -2.9, "HSE06-D3(BJ)": -9.9, "rev-vdW-DF2": -1.7, "RPBE": -9.4}, "spread_in_decades": 8.2}, {"celsius": 200, "log10_per_second": {"r²SCAN+rVV10": -2.1, "HSE06-D3(BJ)": -7.6, "rev-vdW-DF2": -1.2, "RPBE": -7.2}, "spread_in_decades": 6.4}, {"celsius": 300, "log10_per_second": {"r²SCAN+rVV10": -1.5, "HSE06-D3(BJ)": -6.1, "rev-vdW-DF2": -0.8, "RPBE": -5.8}, "spread_in_decades": 5.3}, {"celsius": 400, "log10_per_second": {"r²SCAN+rVV10": -1.1, "HSE06-D3(BJ)": -5.0, "rev-vdW-DF2": -0.5, "RPBE": -4.7}, "spread_in_decades": 4.5}]}, {"of": "From the adsorbed complex over the saddle. The molecule can desorb instead, so this doesn't rank gases by how readily they react.", "rates": [{"celsius": 100, "log10_per_second": {"r²SCAN+rVV10": -0.9, "HSE06-D3(BJ)": -7.2, "rev-vdW-DF2": 1.3, "RPBE": -0.1}, "spread_in_decades": 8.5}, {"celsius": 200, "log10_per_second": {"r²SCAN+rVV10": 2.0, "HSE06-D3(BJ)": -3.1, "rev-vdW-DF2": 3.7, "RPBE": 2.5}, "spread_in_decades": 6.8}, {"celsius": 300, "log10_per_second": {"r²SCAN+rVV10": 3.8, "HSE06-D3(BJ)": -0.4, "rev-vdW-DF2": 5.2, "RPBE": 4.3}, "spread_in_decades": 5.6}, {"celsius": 400, "log10_per_second": {"r²SCAN+rVV10": 5.1, "HSE06-D3(BJ)": 1.6, "rev-vdW-DF2": 6.3, "RPBE": null}, "spread_in_decades": 4.7}]}, {"of": "Backwards from the path's end over the saddle. The molecule can desorb instead, so this doesn't rank gases by how readily they react.", "rates": [{"celsius": 100, "log10_per_second": {"r²SCAN+rVV10": -61.2, "HSE06-D3(BJ)": -67.9, "rev-vdW-DF2": -55.5, "RPBE": -56.5}, "spread_in_decades": 12.4}, {"celsius": 200, "log10_per_second": {"r²SCAN+rVV10": -45.7, "HSE06-D3(BJ)": -50.9, "rev-vdW-DF2": -41.1, "RPBE": -42.0}, "spread_in_decades": 9.8}, {"celsius": 300, "log10_per_second": {"r²SCAN+rVV10": -35.6, "HSE06-D3(BJ)": -39.9, "rev-vdW-DF2": -31.8, "RPBE": null}, "spread_in_decades": 8.1}, {"celsius": 400, "log10_per_second": {"r²SCAN+rVV10": -28.4, "HSE06-D3(BJ)": -32.1, "rev-vdW-DF2": -25.2, "RPBE": null}, "spread_in_decades": 6.9}]}]}, "notes": ["CCSD(T) on a cluster gave no energy for the saddle. A closed shell or a doublet on the cluster can't stand for the slab's spin.", "ωB97M-V on a cluster gave no energy for the saddle. A closed shell or a doublet on the cluster can't stand for the slab's spin.", "HSE06-D3(BJ)'s exact exchange is on VASP's coarser grid (PRECFOCK = Fast). "], "states": {"about": "All of these are r²SCAN+rVV10's, unless a key names another method. An atom's number is its place in the cell, and a bonded neighbour is any atom within about 1.3 times the sum of the covalent radii, which at a saddle can be a mere contact. Energies count from the surface before the step, with any arriving gas far away. An imaginary wavenumber is from DFT's curvature along a direction that the optimiser's model gave, so its size is roughly a lower limit. Stiff vibrations are the harmonic ones above 1300 cm⁻¹, of the atoms around the reacting bonds alone. An atom's moment is that within its Voronoi cell. A slab's gap and edges are those of the whole thin slab at its k-points, surface states and underside included, so they aren't the material's own. Where a molecule has no bound empty level, its LUMO is a state of its box. The dipole is the whole cell's, and is positive where its positive end is on top. Bader's charges are from VASP's smooth valence density, in basins that critic2 found, and in tests lay up to 0.23 e from those of our DFT code (about 6% of Si's, and 10% of H's). ", "in_order": [{"state": "the surface before the step", "is": "a minimum", "lengths_Å": {"Si112–H113": 1.48}, "stiff_vibrations_per_cm": [2221, 2230], "bonded_neighbours_Å": {"Si112": "H114 1.48, H113 1.48, O105 1.63, N117 1.75", "H113": "Si112 1.48"}, "bader_charges_e": {"Si112": 2.89, "H113": -0.65}, "gap_eV": {"r²SCAN+rVV10": 5.19, "HSE06-D3(BJ)": 6.03}, "band_edges_from_the_vacuum_eV": {"r²SCAN+rVV10": {"highest_filled": -6.24, "lowest_empty": -1.05}, "HSE06-D3(BJ)": {"highest_filled": -6.91, "lowest_empty": -0.88}}, "dipole_e_Å": 0.4}, {"state": "the arriving gas", "is": "a molecule of H₂O₂", "lengths_Å": {"H132–O131": 1.88, "O130–O131": 1.45, "O130–H132": 0.97}, "stiff_vibrations_per_cm": [1327, 1430, 3727, 3729], "bonded_neighbours_Å": {"O130": "H132 0.97, O131 1.45", "O131": "H133 0.97, O130 1.45", "H132": "O130 0.97"}, "bader_charges_e": {"O130": -0.61, "O131": -0.62, "H132": 0.61}, "homo_lumo_gap_eV": {"r²SCAN+rVV10": 5.93, "HSE06-D3(BJ)": 7.35}}, {"state": "the adsorbed complex", "is": "a minimum off the path, the lowest that was found with the gas whole, which may lie at another site", "energy_eV": -0.78, "lengths_Å": {"H132–O131": 1.9, "O130–O131": 1.45, "O130–H132": 0.98, "O131–H104": 1.71, "H132–O106": 1.81}, "stiff_vibrations_per_cm": [1444, 1488, 2177, 2230, 3392, 3497], "bonded_neighbours_Å": {"H104": "O100 0.99", "O106": "H109 0.97, Si82 1.64", "O130": "H132 0.98, O131 1.45", "O131": "H133 0.99, O130 1.45", "H132": "O130 0.98"}, "bader_charges_e": {"H104": 0.67, "O106": -1.45, "O130": -0.65, "O131": -0.67, "H132": 0.66, "sum over the atoms from the gas": -0.01}, "gap_eV": {"r²SCAN+rVV10": 5.16, "HSE06-D3(BJ)": 6.03}, "dipole_e_Å": 0.19}, {"state": "the path's start", "is": "a minimum", "energy_eV": -0.55, "lengths_Å": {"Si112–O130": 3.77, "H113–O130": 3.78, "H132–O131": 1.88, "Si112–H113": 1.48, "O130–O131": 1.45, "O130–H132": 0.97}}, {"state": "the saddle", "is": "a saddle", "energy_eV": 0.27, "lengths_Å": {"Si112–O130": 1.91, "H113–O130": 1.75, "H132–O131": 2.06, "Si112–H113": 1.57, "O130–O131": 1.81, "O130–H132": 0.97}, "angles_deg": {"H113–Si112–O130": 59, "O131–O130–Si112": 128, "H132–O130–Si112": 112, "Si112–H113–O130": 70, "O131–O130–H113": 175, "H132–O130–H113": 87, "O130–O131–H132": 28, "O130–H132–O131": 62}, "imaginary_wavenumber_per_cm": 204, "stiff_vibrations_per_cm": [1795, 2240, 3620, 3746], "bonded_neighbours_Å": {"Si112": "H114 1.48, H113 1.57, O105 1.63, O130 1.91, N117 1.74", "H113": "Si112 1.57", "O130": "H132 0.97, Si112 1.91", "O131": "H133 0.98", "H132": "O130 0.97"}, "bader_charges_e": {"Si112": 2.97, "H113": -0.41, "O130": -0.93, "O131": -0.86, "H132": 0.66}, "moments_muB": {"cell": 0.0, "O131": 0.24, "N117": -0.15}, "gap_eV": {"r²SCAN+rVV10": 1.51, "HSE06-D3(BJ)": 2.2}, "dipole_e_Å": 0.38}, {"state": "the path's end", "is": "a minimum", "energy_eV": -5.32, "lengths_Å": {"Si112–O130": 1.66, "H113–O130": 0.96, "H132–O131": 0.97, "Si112–H113": 2.24, "O130–O131": 2.79, "O130–H132": 1.84}, "stiff_vibrations_per_cm": [1667, 2237, 3548, 3695, 3846], "bonded_neighbours_Å": {"Si112": "H114 1.48, O105 1.63, O130 1.66, N117 1.69", "H113": "O130 0.96", "O130": "H113 0.96, Si112 1.66", "O131": "H133 0.97, H132 0.97", "H132": "O131 0.97"}, "bader_charges_e": {"Si112": 3.05, "H113": 0.67, "O130": -1.47, "O131": -1.31, "H132": 0.69}, "gap_eV": {"r²SCAN+rVV10": 4.47, "HSE06-D3(BJ)": 5.33}, "dipole_e_Å": 0.35}, {"state": "the surface after the step", "is": "a minimum", "lengths_Å": {"Si112–O130": 1.66, "H113–O130": 0.96, "Si112–H113": 2.26}, "stiff_vibrations_per_cm": [2271, 3840], "bonded_neighbours_Å": {"Si112": "H114 1.47, O105 1.63, O130 1.66, N117 1.70", "H113": "O130 0.96", "O130": "H113 0.96, Si112 1.66"}, "bader_charges_e": {"Si112": 3.04, "H113": 0.65, "O130": -1.46}, "gap_eV": {"r²SCAN+rVV10": 4.45, "HSE06-D3(BJ)": 5.29}, "band_edges_from_the_vacuum_eV": {"r²SCAN+rVV10": {"highest_filled": -5.54, "lowest_empty": -1.09}, "HSE06-D3(BJ)": {"highest_filled": -6.22, "lowest_empty": -0.93}}, "dipole_e_Å": 0.36}, {"state": "the leaving gas", "is": "a molecule of H₂O", "lengths_Å": {"H132–O131": 0.96}, "stiff_vibrations_per_cm": [1629, 3778, 3882], "bonded_neighbours_Å": {"O131": "H133 0.96, H132 0.96", "H132": "O131 0.96"}, "bader_charges_e": {"O131": -1.24, "H132": 0.61}, "homo_lumo_gap_eV": {"r²SCAN+rVV10": 7.2, "HSE06-D3(BJ)": 7.95}}]}, "structures": {"about": "Positions in Å of the reacting groups and the atoms that hold them, with the vacuum along +z. The slab is periodic in its plane, so two bonded atoms may be printed a cell apart. The minima and saddles are r²SCAN+rVV10's.", "the path's start": "O105 4.88 11.56 14.18; Si112 4.85 11.92 15.80; H113 3.51 12.49 16.07; H114 5.08 10.65 16.50; N117 6.09 12.98 16.30; O130 2.87 8.78 16.44; O131 2.76 9.22 15.06; H132 2.31 7.99 16.41; H133 3.62 8.94 14.69", "the saddle": "O105 4.86 11.68 14.25; Si112 5.44 11.31 15.72; H113 4.76 11.88 17.01; H114 5.99 9.94 15.83; N117 6.87 12.27 15.97; O130 3.67 10.78 16.18; O131 2.62 9.54 15.38; H132 3.64 10.28 17.01; H133 3.33 9.15 14.83", "the path's end": "O105 4.93 11.64 14.25; Si112 5.57 11.41 15.72; H113 4.38 11.62 17.61; H114 6.11 10.04 15.80; N117 6.82 12.45 16.21; O130 4.21 11.52 16.67; O131 2.58 9.63 15.43; H132 3.10 10.21 16.01; H133 3.23 9.13 14.91"}, "notes_on_the_results": {"doubts": ["The single point of the saddle has a force of 0.22 eV/Å, where the run that made its structure had 0.02. That run had no spin, and the single point has moments."]}, "run_times": ["search for the lowest product with the learned potential PET-MAD and D3(BJ), 2 runs (133 to 145 atoms): 429 to 1,107 s each on 16 vCPUs (AMD EPYC, Intel Xeon).", "first guesses at the step's saddles with the learned potential PET-MAD and D3(BJ), 2 runs (133 to 145 atoms): 712 to 713 s each on 16 vCPUs (AMD EPYC).", "relaxations with a learned potential, and not DFT, 3 runs (129 to 133 atoms): 46 to 60 s each on one shared H100.", "checks of the proposed structures with the learned potential PET-MAD and D3(BJ), 3 runs (133 to 145 atoms): 43 to 330 s each on 8 vCPUs (AMD EPYC).", "search for the step's paths with the learned potential PET-MAD and D3(BJ) (133 atoms): 13,523 s on 16 vCPUs (AMD EPYC).", "searches for saddles and their ends with a learned potential, and not DFT, 3 runs (133 atoms): 62 to 639 s each on one shared H100.", "single points of a molecule or a capped cluster in HSE06-D3(BJ), ωB97M-V, r²SCAN+rVV10, in a triple-zeta basis, in PySCF, 6 runs (3 to 12 atoms): 9 to 62 s each on 8 vCPUs (AMD EPYC, Intel Xeon).", "CCSD(T) of a molecule or a capped cluster in a triple-zeta basis, with MP2 in a quadruple-zeta one, in PySCF, 6 runs (3 to 12 atoms): 9 to 68 s each on 8 vCPUs (AMD EPYC, Intel Xeon)."]}